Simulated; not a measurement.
{"formula": "C5H3CuN5O2", "space_group": "C2/c", "property": "magnetic ordering temperature, exchange couplings and magnons", "method": {"name": "r²SCAN+rVV10 fit to collinear orders' energies, with a classical Monte Carlo", "program": "The DFT code and UppASD 6.0.2", "known_error": "Our tests had too few crystals with such spins to give its error."}, "notes": ["The couplings are from the energies of collinear orders, with the relaxed crystal held. 11 runs were made, in cells of up to 128 atoms. The k-meshes have 18 to 30 points.", "The magnons are from linear spin-wave theory without anisotropy.", "This fit gave KCuF₃ five times its measured temperature, so with spins on Cu its temperatures may be far too high.", "The Curie–Weiss temperature is much rougher than an ordering temperature, and can have the wrong sign where couplings compete.", "A coupling's neighbours are the number of such pairs that an atom of its first site has, on average.", "With the same couplings, quantum spins S would have mean-field and Curie–Weiss temperatures (S + 1)/S times as large as these classical ones.", "An element's sites are numbered as they come in the structure.", "The remaining notes are on the crystal's structure and ground state.", "r²SCAN makes azides too stable beside N₂. So an azide can seem stable though the real one would release energy by giving off N₂.", "Without a U, the gap in r²SCAN+rVV10 of a compound with moments on an open d shell can be several times too narrow.", "r²SCAN+rVV10 can choose the wrong magnetic order, or give one to a crystal that really has none."], "caution": "Some of these results are doubtful; see the notes after them.", "structure": {"cell": {"a": 9.862, "b": 11.284, "c": 12.748, "beta": 99.28}, "sites": [["Cu", "4e", 0, 0.1054, 0.25], ["Cu", "4e", 0, 0.8224, 0.25], ["C", "8f", 0.0441, 0.2877, 0.0858], ["C", "8f", 0.1237, 0.3661, 0.0384], ["C", "8f", 0.2113, 0.3156, 0.683], ["C", "8f", 0.2293, 0.2453, 0.2135], ["C", "8f", 0.2609, 0.3773, 0.0825], ["O", "8f", 0.0863, 0.2953, 0.6503], ["O", "8f", 0.2083, 0.1232, 0.3601], ["N", "8f", 0.0599, 0.0232, 0.6579], ["N", "8f", 0.0978, 0.2283, 0.1738], ["N", "8f", 0.1796, 0.0283, 0.6495], ["N", "8f", 0.1869, 0.1844, 0.8306], ["N", "8f", 0.2059, 0.4631, 0.3579], ["H", "8f", 0.0628, 0.2712, 0.4459], ["H", "8f", 0.0809, 0.4141, 0.9675], ["H", "8f", 0.1687, 0.0647, 0.9498]], "relaxed_in": "r²SCAN+rVV10", "starting_structure": "a measured one from the Crystallography Open Database"}, "values": {"neel_temperature_K": 11, "mean_field_temperature_K": 32, "curie_weiss_temperature_K": -1.4, "model_keeps_the_order": true, "magnon_bandwidth_meV": 25, "fastest_magnon_speed_km_per_s": 6.5, "slowest_magnon_speed_km_per_s": 0.55, "mean_spins_with_what_they_induce_μB": {"Cu1": 1.0, "Cu2": 1.0}, "chief_couplings": [{"pair": "Cu1–Cu2", "distance_Å": 3.19, "neighbours": 1, "spins": "parallel", "J_meV": 3.98}, {"pair": "Cu1–Cu2", "distance_Å": 5.51, "neighbours": 2, "spins": "opposed", "J_meV": -2.22}, {"pair": "Cu1–Cu2", "distance_Å": 6.43, "neighbours": 2, "spins": "parallel", "J_meV": 0.01}, {"pair": "Cu2–Cu2", "distance_Å": 7.49, "neighbours": 4, "spins": "opposed", "J_meV": 0.04}]}, "ground_state": {"method": "r²SCAN+rVV10", "program": "dft", "energy_above_hull_meV_per_atom": 315, "magnetic_order": "antiferromagnetic"}, "notes_on_the_results": {"notes": ["They are fitted to E = −Σ J e·e over pairs of unit vectors, so a positive J favours parallel spins. There are 6 couplings, out to 7.5 Å, which take in those of longer bonds. Of the couplings, 2 are too small to tell from none, and taken as none. The fit misses the energies by 0.01 meV per spin, where those energies span 8.4 meV per spin.", "All of one atom's couplings add up to: Cu1 +8.44, Cu2 +8.26 meV. In such a sum each counts as positive where it favours this order. In the model, parallel spins lie 4.4 meV per spin above this order, with the structure held.", "In the model this order is stable against every small turn, so no spiral, canting or other order lies lower.", "In one direction its order has next to no stiffness, since its layers or chains are hardly coupled or since couplings cancel, and a lone layer or chain of such spins never quite orders. So the Monte Carlo's figure is only an estimate: the temperature at which the order spreads across the finite sample that was simulated, or across one of its layers. Whether and where the real crystal orders would depend on its anisotropy and on quantum fluctuations, which are left out.", "The remaining notes are on the crystal's structure and ground state.", "Its volume ends 6% smaller than in the measured structure from which it began. The calculation leaves out thermal and zero-point expansion."]}, "run_times": {"this_property": ["r²SCAN+rVV10 single point, 11 runs (spin-polarised): from 21 s (64 atoms, 30 k-points) to 86 s (128 atoms, 18 k-points) on 16 vCPUs (AMD EPYC), summing to 8.3 min.", "UppASD, classical Heisenberg Monte Carlo temperature scan with the model's ground state and spin waves (8 spins and 28 couplings per cell, supercells of some thousands of spins): 53 s on 16 vCPUs (Intel Xeon).", "Together these used 2.5 vCPU-hours."]}}